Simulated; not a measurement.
{"formula": "Y3Pd3Zn", "space_group": "Cmcm", "property": "optical response and colour of a metal", "method": {"name": "r²SCAN", "program": "dft", "known_error": "In our tests on 21 metals, its reflectance near 633 nm missed the measured one by 4 percentage points in the median, but by 19 to 28 in copper, TiN and AuAl₂, and in an earlier test by 38 in VN."}, "notes": ["The spectrum is that of independent particles, without local fields or spin–orbit coupling. The free electrons' damping isn't calculated, but taken as 0.1 eV. The transitions between bands are smeared by 0.1 eV, and their lifetimes, which would smooth peaks and dips, are left out.", "A reflectance is a flat surface's at normal incidence, and the colour is that of its mirror reflection in daylight. They and ε are means over polarisations. The film is free-standing and has that mean ε, and the sunlight is AM1.5G. The sphere is far smaller than the wavelength, and a value for a range is a mean over photon energy.", "The lowest plasmon is taken as the first energy at which ε₁ rises through zero with an ε₂ under 2, or under 5 if that zero is sharp. The strongest peak of energy loss can lie far higher. Over 8 eV ε₁ often grazes zero, so the plasmon can be many eV wide, and another zero could have counted. Its energy hasn't been tested against measurement."], "values": {"unscreened_plasma_energy_of_free_electrons_eV": 3.17, "least_unscreened_plasma_energy_over_polarisations_eV": 2.11, "polarisation_of_plasmon_and_onset": "along a", "lowest_plasmon_eV": 12.16, "interband_onset_eV": null, "reflectance_percent": {"450 nm": 39, "550 nm": 57, "633 nm": 60, "650 nm": 61}, "permittivity_at_633_nm": {"ε1": -6.7, "ε2": 13}, "interband_ε2": {"0.5 eV": 91, "0.75 eV": 59, "1 eV": 41, "1.25 eV": 28, "1.5 eV": 20, "2 eV": 12, "3 eV": 7.2, "5 eV": 6.7}, "plasmonic_quality_−ε1/ε2_at_633_nm": 0.52, "colour_CIELAB": {"L*": 80, "a*": -3, "b*": 17, "C*": 17}, "sunlight_absorbed_by_an_opaque_piece_percent": 38, "daylight_through_a_10_nm_film_percent": 38, "width_of_hyperbolic_range_eV": 0.0, "absorption_of_a_small_sphere_in_water_um2_per_um3": {"400 to 700 nm": 28, "700 to 1350 nm": 5.3}, "mean_interband_ε2_from_800_to_2500_nm": 44}, "structure": {"cell": {"a": 4.028, "b": 10.28, "c": 14.445}, "sites": [["Y", "4c", 0, 0.0298, 0.25], ["Y", "8f", 0, 0.303, 0.104], ["Pd", "4c", 0, 0.7498, 0.25], ["Pd", "8f", 0, 0.4115, 0.5912], ["Zn", "4a", 0, 0, 0]], "relaxed_in": "r²SCAN", "starting_structure": "a calculated one from the Alexandria database"}, "ground_state": {"method": "r²SCAN", "program": "dft", "energy_above_hull_meV_per_atom": 43, "magnetic_order": "none"}, "notes_on_the_results": {"notes": ["The free electrons' plasma energy is 3.17 eV (4.2 along a, 2.1 along b and 2.9 along c). The plasmon is given for light polarised along a, where the crystal conducts best. That polarisation's ε₁ first rises through zero at 3.14 eV, but with an ε₂ of 5.8 that is too damped to count as a plasmon. The lowest zero that is sharp, or has little loss, is the plasmon at 12.16 eV.", "Up to 8 eV, the mean ε₂ of the transitions between bands has a local peak of 9.2 at 4.2 eV. For light polarised along a, the ε₂ of the transitions between bands is already over 1 at 0.3 eV, the lowest energy that is looked at, so no onset is given. A clear window, in which it stays under 1 just above the plasmon, is looked for only where the plasmon lies under 5 eV.", "At 633 nm, depending on the polarisation, it reflects 65% along a, 58% along b and 56% along c, a contrast of 10 points by the unrounded values.", "The absorption of a small sphere of it in water has no strong, clear peak between 0.5 and 5 eV, but rises to 76 μm² per μm³ by 5 eV. The sphere's plasmon needs ε₁ near −3.5 and a small ε₂.", "From 2.72 eV to 3.13 eV, ε₁ is negative for one polarisation and positive for another, and that is the widest of several such stretches. But to count as hyperbolic it has to be larger in size than ε₂ in both, and no such range is 0.05 eV wide. Within that stretch it comes nearest at 3.06 eV, where ε is −0.65 + 6.0i along a, 0.88 + 7.5i along b and 0.52 + 7.6i along c."]}, "run_times": {"this_property": ["r²SCAN single point with independent-particle optics (14 atoms, 216 k-points, 108-point k-mesh for the optics, 247 bands, k·p interpolation between the k-points): 6.7 min on 4 vCPUs (Intel Xeon)."]}}